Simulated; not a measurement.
{"formula": "Ba2OS", "space_group": "Pmn2_1", "property": "electronic permittivity and Born charges", "method": {"name": "HSE06 perturbation theory, with the ions held, on the structure from r²SCAN+rVV10", "program": "dft", "known_error": "In our tests of HSE06 on 19 crystals without moments, the electronic permittivity was typically 2% from the measured one, and at worst 35% too low."}, "notes": ["The indices and the reflectance, at normal incidence, hold well below the gap and above the vibrations, and the polarisability is by Clausius and Mossotti's relation. A single permittivity is a mean over directions, and the single index and the reflectance follow from the mean electronic permittivity. The principal indices are listed lowest first, and the birefringence is their spread.", "Tensors have x along a and y in the plane of a and b, and a Born tensor is that of the atom at its site's listed position, with a row for each direction of the field. An element's sites are numbered in the structure's order.", "The structure's stability wasn't tested in HSE06.", "The remaining notes are on the crystal's structure and ground state.", "The gap in r²SCAN+rVV10 is typically 20 to 30% too narrow, by our tests."], "values": {"electronic_permittivity": 4.08, "refractive_index": 2.02, "principal_refractive_indices": [2.013, 2.023, 2.025], "birefringence": 0.012, "reflectance_below_the_gap": 0.114, "electronic_polarisability_Å3_per_formula_unit": 13.0, "electronic_permittivity_tensor": [[4.05, 0, 0], [0, 4.1, 0], [0, 0, 4.09]], "born_charges_e": [{"site": "Ba1", "mean": 2.58, "tensor": [[2.62, 0, 0], [0, 2.7, -0.16], [0, -0.15, 2.42]]}, {"site": "Ba2", "mean": 2.59, "tensor": [[2.56, 0, 0], [0, 2.61, 0.1], [0, 0.11, 2.6]]}, {"site": "O", "mean": -2.72, "tensor": [[-2.81, 0, 0], [0, -2.8, -0.1], [0, -0.09, -2.54]]}, {"site": "S", "mean": -2.45, "tensor": [[-2.37, 0, 0], [0, -2.5, 0.06], [0, 0.07, -2.47]]}]}, "structure": {"cell": {"a": 4.083, "b": 8.37, "c": 6.304}, "sites": [["Ba", "2a", 0, 0.0867, 0], ["Ba", "2a", 0, 0.6505, 0.0547], ["O", "2a", 0, 0.1193, 0.5964], ["S", "2a", 0, 0.6364, 0.5616]], "relaxed_in": "r²SCAN+rVV10", "starting_structure": "a calculated one from the Open Quantum Materials Database"}, "ground_state": {"method": "r²SCAN+rVV10", "program": "dft", "energy_above_hull_meV_per_atom": 78, "magnetic_order": "none"}, "run_times": {"this_property": ["HSE06 single point (8 atoms, 24 k-points): 7 s on 16 vCPUs (Intel Xeon).", "HSE06 DFPT permittivity and Born charges with their ground state (8 atoms, 24 k-points, further k-points of its own for the field's response): 83 s on 16 vCPUs (Intel Xeon).", "Together these used 24 vCPU-minutes."]}}